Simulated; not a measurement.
{"formula": "YNbPd2Sn2", "space_group": "Pmn2_1", "property": "Seebeck coefficient against doping and temperature", "of": {"carriers": "holes"}, "method": {"name": "Boltzmann equation at a constant relaxation time, on HSE06's bands with spin–orbit coupling, as our own script fitted them to its levels and r²SCAN's", "program": "The DFT code and BoltzTraP2 26.3.1", "known_error": "In our tests on 16 doped crystals with gaps under 1 eV in r²SCAN, it missed 66 measured coefficients by 20 μV/K in the median, and nine in ten by under 70. Our checks add no k-points between the lines that a note describes, so a value can occasionally be off by several times what they show, above all where many bands cross near an edge, as in a supercell."}, "notes": ["In an intermetallic compound of a transition metal, HSE06 can make the gap far too wide.", "The undoped values hang on the gap, and the coefficient above all on the assumption that electrons and holes have the same relaxation time. At 300 K they hold only for a perfect crystal, since a real one's defects can outnumber so few carriers.", "Each mass is that of one parabolic band with as many holes and the same conductivity or Seebeck coefficient. Those are of the holes alone, and count the undoped crystal's own among them.", "The values without an axis are for grains of all orientations side by side.", "While one sign of carrier conducts, the coefficient depends on how the relaxation time changes with energy, and not on its length. The second set of values has scattering in proportion to the density of states, which in doped crystals missed measurements by more, nearly always falling short, and sometimes had the wrong sign.", "Doping only moves the Fermi level in the static crystal's bands, which is crude at 10²¹ per cm³. Phonon drag and polarons are left out, and whether the crystal can be so doped or so heated isn't calculated.", "The remaining notes are on the crystal's structure and ground state.", "In an intermetallic compound, boride, carbide or silicide of a transition metal, the gap in r²SCAN can be too wide as well as too narrow."], "caution": "Some of these results are doubtful; see the notes after them.", "structure": {"cell": {"a": 4.498, "b": 9.052, "c": 6.425}, "sites": [["Y", "2a", 0, 0.1219, 0], ["Nb", "2a", 0, 0.6238, 0.0054], ["Pd", "2a", 0, 0.3886, 0.2633], ["Pd", "2a", 0, 0.8554, 0.2385], ["Sn", "2a", 0, 0.1334, 0.4929], ["Sn", "2a", 0, 0.6206, 0.5158]], "relaxed_in": "r²SCAN", "starting_structure": "a calculated one from the Open Quantum Materials Database"}, "values": {"net_doping_per_cm3": [1e+18, 1e+19, 1e+20, 1e+21], "seebeck_coefficient_microvolt_per_K": {"300 K": [512, 317, 158, 71], "600 K": [315, 450, 271, 124], "900 K": [-89, 163, 327, 162]}, "seebeck_coefficient_with_scattering_by_density_of_states_microvolt_per_K": {"300 K": [436, 240, 66, 32], "600 K": [190, 342, 164, 61], "900 K": [-164, 33, 222, 91]}, "seebeck_coefficient_by_axis_microvolt_per_K": {"a": {"300 K": [619, 424, 240, 72], "600 K": [326, 509, 319, 137], "900 K": [-70, 196, 362, 185]}, "b": {"300 K": [482, 286, 115, 52], "600 K": [437, 401, 218, 89], "900 K": [65, 257, 278, 120]}, "c": {"300 K": [514, 320, 160, 82], "600 K": [204, 455, 279, 132], "900 K": [-174, 77, 326, 161]}}, "conductivity_over_relaxation_time_1e18_per_ohm_m_s": {"300 K": [0.032, 0.31, 2.7, 19], "600 K": [0.038, 0.24, 2.2, 18], "900 K": [0.37, 0.39, 1.9, 17]}, "conductivity_over_relaxation_time_by_axis_1e18_per_ohm_m_s": {"a": {"300 K": [0.013, 0.14, 1.8, 23], "600 K": [0.033, 0.21, 2.1, 22], "900 K": [0.4, 0.42, 2.2, 22]}, "b": {"300 K": [0.051, 0.49, 3.6, 14], "600 K": [0.036, 0.26, 2.3, 13], "900 K": [0.23, 0.29, 1.6, 11]}, "c": {"300 K": [0.031, 0.31, 2.7, 20], "600 K": [0.043, 0.24, 2.3, 20], "900 K": [0.5, 0.47, 2.1, 18]}}, "undoped_seebeck_coefficient_microvolt_per_K": {"300 K": -164, "600 K": -148, "900 K": -118}, "undoped_seebeck_coefficient_with_scattering_by_density_of_states_microvolt_per_K": {"300 K": -263, "600 K": -210, "900 K": -184}, "undoped_seebeck_coefficient_by_axis_microvolt_per_K": {"a": {"300 K": -516, "600 K": -175, "900 K": -102}, "b": {"300 K": 443, "600 K": 128, "900 K": 36}, "c": {"300 K": -423, "600 K": -274, "900 K": -200}}, "undoped_conductivity_over_relaxation_time_1e18_per_ohm_m_s": {"300 K": 5e-05, "600 K": 0.033, "900 K": 0.38}, "undoped_conductivity_over_relaxation_time_by_axis_1e18_per_ohm_m_s": {"a": {"300 K": 3.4e-05, "600 K": 0.03, "900 K": 0.4}, "b": {"300 K": 4.9e-05, "600 K": 0.023, "900 K": 0.23}, "c": {"300 K": 6.8e-05, "600 K": 0.044, "900 K": 0.51}}, "undoped_carriers_of_each_sign_per_cm3": {"300 K": 670000000000000.0, "600 K": 5.3e+17, "900 K": 7.1e+18}, "fermi_level_below_the_valence_band_top_eV": {"300 K": [-0.09, -0.03, 0.05, 0.19], "600 K": [-0.24, -0.13, 0.0, 0.17], "900 K": [-0.29, -0.24, -0.08, 0.14]}, "conductivity_mass_in_electron_masses": {"300 K": [0.89, 0.9, 1.0, 1.5], "600 K": [1.2, 1.2, 1.3, 1.5], "900 K": [1.4, 1.4, 1.5, 1.7]}, "seebeck_mass_in_electron_masses": {"300 K": [1.1, 1.2, 1.4, 2.4], "600 K": [1.7, 1.7, 1.9, 2.4], "900 K": [2.1, 2.1, 2.1, 2.3]}, "highest_power_factor_over_relaxation_time_1e10_W_per_m_K2_s": {"300 K": 9.5, "600 K": 28, "900 K": 45}, "doping_at_that_power_factor_per_cm3": {"300 K": 8e+20, "600 K": 1e+21, "900 K": 1e+21}, "seebeck_coefficient_at_that_power_factor_microvolt_per_K": {"300 K": 79, "600 K": 126, "900 K": 162}, "with_a_coefficient_of_at_least_100_microvolt_per_K": {"highest_power_factor_over_relaxation_time_1e10_W_per_m_K2_s": {"300 K": 9.2}, "doping_at_that_power_factor_per_cm3": {"300 K": 4e+20}, "seebeck_coefficient_at_that_power_factor_microvolt_per_K": {"300 K": 101}}, "gap_of_these_bands_eV": 0.54}, "ground_state": {"method": "r²SCAN", "program": "dft", "energy_above_hull_meV_per_atom": 30, "magnetic_order": "none"}, "notes_on_the_results": {"notes": ["The bands are r²SCAN's, corrected by a fit to HSE06's own levels at 38 k-points. Near the edges the fit misses a point that is left out of it by about 4 meV, on average.", "The bands have a gap of 0.54 eV, against a gap of 0.42 eV in r²SCAN with spin–orbit coupling. HSE06 was made self-consistent on a thin k-mesh, which can widen a narrow gap by about 0.05 eV.", "Within 0.3 eV of their top, the valence bands have maxima at Γ (one valley), at Γ (one valley, 0.11 eV lower) and at Γ (one valley, 0.21 eV lower).", "The sums count the calculated bands' states within 1.2 eV of the band edges, with BoltzTraP2's limit on the Fermi function's argument (fd._FD_XMAX) set to 60. For the second set, our script finds the mean squared velocity at each energy in bins of 0.005 meV, on up to eight randomly shifted k-meshes.", "BoltzTraP2 interpolated the bands from 820 k-points that symmetry leaves distinct, and misses further points near the edges by about 1 meV. The crystal's lattice planes lie up to 9.1 Å apart, so each k-point near a band edge was put on a line of 16 across the zone, at right angles to those planes. As a check, the sums were repeated with lines of half as many, and with a Fourier series that is smoother from one line to the next, each time with other random shifts. That changes the given tables of Seebeck coefficients and conductivities by 3% or less, with a coefficient's size taken as at least 86 μV/K and at most 500.", "The undoped crystal's own electrons and holes change the coefficient by 10 μV/K or more up to 10¹⁸ per cm³ at 600 K and up to 10¹⁹ at 900 K, and the second set's often at heavier doping and lower temperature too. Those values, of which some even have their sign reversed, hang on the gap, and on giving electrons and holes the same relaxation time.", "The highest power factor is sought among the dopings of 10¹⁷ to 10²¹ per cm³ that give the coefficient the carriers' own sign, and leave the Fermi level within 0.5 eV of the gap. At 900 K it is still rising at one of those limits. At 300 K its coefficient is under 100 μV/K in size, so the carriers' own conduction of heat would leave a poor thermoelectric."]}, "run_times": {"this_property": ["r²SCAN+SOC single point with band energies, 7 runs (12 atoms, 80 k-points): from 33 s (bands at 11 k-points) to 1.8 min (bands at 56 k-points) on 16 vCPUs, summing to 7.6 min.", "Gaussian-process model of a hybrid's correction to the bands, 3 runs: 2 to 3 s each on 4 vCPUs, summing to 8 s.", "HSE06+SOC single point with band energies, 3 runs (12 atoms, 18 k-points, light settings): from 2.0 min to 2.5 min (both of those: bands at 9 k-points) on 32 vCPUs (Intel Xeon), summing to 6.7 min.", "r²SCAN+SOC single point with band energies, 8 runs (12 atoms, 80 k-points): from 74 s to 95 s (both of those: bands at 74 k-points) on 16 vCPUs (Intel Xeon), summing to 11 min.", "BoltzTraP2, band interpolation and Boltzmann transport, 3 runs (12 atoms, 28 bands): from 26 s (438 irreducible k-points) to 41 s (820 irreducible k-points) on 4 vCPUs (AMD EPYC), summing to 1.7 min.", "BoltzTraP2, band interpolation and search for valleys (12 atoms, 28 bands, 233 irreducible k-points): 4 s on 4 vCPUs (AMD EPYC).", "Together these used 8.6 vCPU-hours."]}}